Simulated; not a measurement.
{"formula": "FeNi3", "space_group": "Pm-3m", "property": "relaxed structure and ground state", "method": {"name": "BEEF-vdW", "program": "VASP 6.6.1", "in_general": "The crystal is relaxed with density functional theory in VASP, a plane-wave PAW code, using BEEF-vdW, a nonlocal van der Waals functional that was trained on molecules, solids and surfaces, with spin. DFT starts from a learned potential's guess (PET-MAD or PET-OMat) where that lies near the starting structure, and from the starting structure too where the guess goes far. A few collinear magnetic orders are tried wherever a moment survives, and the relaxation keeps the starting symmetry unless such an order lowers it. All this is at 0 K, for perfectly ordered crystals, without zero-point energy, spin–orbit coupling or a Hubbard U. VASP gives the energies, forces and stresses, and our own optimiser moves the atoms and the cell, with the stress corrected for the finite cutoff."}, "values": {"volume_Å3_per_atom": 11.37, "density_g_per_cm3": 8.47, "formation_energy_eV_per_atom": -0.101, "band_gap_eV": 0.0, "magnetic_order": "ferromagnetic", "net_spin_moment_μB_per_formula_unit": 4.91, "largest_atomic_spin_moment_μB": 3.0}, "structure": {"cell": {"a": 3.57}, "sites": [["Fe", "1a", 0, 0, 0], ["Ni", "3c", 0, 0.5, 0.5]], "relaxed_in": "BEEF-vdW", "starting_structure": "a measured one from the Crystallography Open Database", "before_relaxation": {"space_group": "Pm-3m", "cell": {"a": 3.545}, "sites": [["Fe", "1a", 0, 0, 0], ["Ni", "3c", 0, 0.5, 0.5]]}}, "measured": ["Measured at an unlisted temperature: a = 3.545 Å (Ahmed and Bevan, Mineralogical Magazine, 1981; COD 9013941). The relaxed volume is 2.1% larger."], "notes_on_the_results": {"notes": ["Relaxed FeNi₃: space group Pm-3m, 4 atoms in the primitive cell, 11.37 Å³ per atom, 8.47 g/cm³", "Neighbours: Fe has 12 Ni at 2.52 Å [cuboctahedron]. Ni has 4 Fe at 2.52 Å and 8 Ni at 2.52 Å [cuboctahedron]. The shortest Fe–Fe distance is 3.57 Å.", "Formation energy: −0.101 eV per atom, from ferromagnetic bcc Fe (space group Im-3m) and ferromagnetic fcc Ni (space group Fm-3m).", "Magnetism: ferromagnetic, with a net moment of 4.91 μB per formula unit (μ₀M = 1.259 T). The moments within atomic spheres, whose radii are about 0.4 of each atom's shortest bond and so grow with it, are Fe 3.00, Ni 0.71 μB.", "This is the lowest state found from seven collinear starts. On the structure relaxed from parallel spins, rougher runs with fewer k-points give the states these energies in meV per Fe or Ni atom, by the share of Fe–Fe pairs that are opposed: parallel, 0; 1/6 at 3.57 Å, +40; 1/3 at 3.57 Å, +69; 2/3 at 3.57 Å, +79; all at 3.57 Å, +107. With each relaxed and with the full k-points, the best other state of short period lies 70 meV per Fe or Ni atom higher. An order that turns over less often, as with two layers up and two down, or unevenly, as with one spin in four, lies closer to parallel spins, at +40 meV per Fe or Ni atom in the rougher runs, but isn't counted as the best other state. The list leaves out the state without moments, which lies at +336.", "Band gap (BEEF-vdW): none, so it is a metal. The density of states at the Fermi level, averaged over about 0.1 eV, is 0.81 per eV per atom. Its spin polarisation is 63%, in favour of the minority spin."]}, "run_times": {"this_calculation": ["VASP, BEEF-vdW single point, 11 runs: from 19 s (4 atoms, 500 k-points, light settings) to 5.8 min (8 atoms, 486 k-points, spin-polarised) on 16 vCPUs, summing to 15 min.", "VASP, BEEF-vdW single point (16 atoms, 256 k-points, spin-polarised, light settings): 7.0 min on 32 vCPUs (AMD EPYC).", "The learned potential PET-OMat, finite-difference Hessian to precondition DFT's relaxation, 3 runs: from 5 s (4 atoms) to 11 s (8 atoms) on 4 vCPUs (AMD EPYC), summing to 21 s.", "VASP, BEEF-vdW relaxation, 3 runs (spin-polarised, 3 steps): from 2.0 min (4 atoms, 500 k-points) to 12 min (8 atoms, 486 k-points) on 16 vCPUs, summing to 17 min.", "VASP, BEEF-vdW single point with band energies (4 atoms, 2,916 k-points, bands at 118 k-points, spin-polarised): 3.0 min on 16 vCPUs (AMD EPYC).", "Together these used 13 vCPU-hours."]}}